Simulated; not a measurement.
{"formula": "BaZrH2Cl8", "space_group": "P-1", "property": "spin–orbit splittings at the band edges", "method": {"name": "r²SCAN with spin–orbit coupling", "program": "dft", "known_error": "In our tests on 11 semiconductors with no atom heavier than tellurium, r²SCAN's split-off energies were typically 5% under the measured ones (in Carrier and Wei, arXiv:cond-mat/0403409), while its gaps are usually too narrow, and its spin splittings have had only one test against measurement (Sakano et al., arXiv:1205.3005)."}, "notes": ["The bands, and so the gap, were made self-consistent with spin–orbit coupling, with no atom moved.", "The crystal has an inversion, which with time reversal keeps every level twofold, so no band's spins are split.", "Coordinates of k are in the reciprocal axes of the conventional cell.", "The remaining notes are on the crystal's structure and ground state.", "The gap of a halide in r²SCAN+rVV10 is typically 25 to 35% too narrow, by our tests."], "structure": {"cell": {"a": 6.156, "b": 6.571, "c": 8.585, "alpha": 83.2, "beta": 67.36, "gamma": 78.21}, "sites": [["Ba", "1a", 0, 0, 0], ["Zr", "1b", 0, 0, 0.5], ["H", "2i", 0.2815, 0.5838, 0.7235], ["Cl", "2i", 0.2305, 0.1345, 0.6325], ["Cl", "2i", 0.2252, 0.6488, 0.5091], ["Cl", "2i", 0.2934, 0.0681, 0.2088], ["Cl", "2i", 0.2991, 0.5458, 0.8756]], "relaxed_in": "r²SCAN+rVV10", "starting_structure": "a calculated one from the Alexandria database"}, "values": {"r²SCAN_gap_without_the_coupling_eV": 3.75, "r²SCAN_gap_with_the_coupling_eV": 3.74, "valence_top_at": "Γ", "conduction_bottom_at": "zone-boundary point k = (0.5, 0, 0)", "valence_spin_splitting_meV": 0, "valence_spin_splitting_coefficient_α_eV_Å": 0, "conduction_spin_splitting_meV": 0, "conduction_spin_splitting_coefficient_α_eV_Å": 0}, "ground_state": {"method": "r²SCAN+rVV10", "program": "dft", "energy_above_hull_meV_per_atom": 47, "magnetic_order": "none"}, "notes_on_the_results": {"notes": ["Without the coupling, neither edge is a threefold level that lies clear of the other bands, so no split-off energy is given."]}, "run_times": {"this_property": ["r²SCAN single point (12 atoms, 40 k-points): 9 s on 4 vCPUs (Intel Xeon).", "r²SCAN single point (12 atoms, 144 k-points): 14 s on 16 vCPUs (Intel Xeon).", "r²SCAN single point with band energies, 2 runs (12 atoms, 40 k-points): 5 s (bands at 144 k-points) and 13 s (bands at 67 k-points) on 16 vCPUs.", "r²SCAN single point with band energies (12 atoms, 40 k-points, bands at 30 k-points): 23 s on 4 vCPUs (Intel Xeon).", "r²SCAN+SOC single point with band energies (12 atoms, 40 k-points, with a search for the band edges over many further k-points): 25 s on 16 vCPUs (Intel Xeon).", "Together these used 17 vCPU-minutes."]}}